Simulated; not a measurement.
{"formula": "BiPS4", "space_group": "Ibca", "property": "point defect", "of": {"defect": "Bi vacancy", "site": ["Bi", "8e", 0, 0.25, 0.3624]}, "method": {"name": "HSE06 supercell at one k-point, with the atoms held where r²SCAN+rVV10 left them after a search in PBEsol, and corrected for its size", "program": "VASP 6.6.1, with our DFT code for the band gap and the permittivities, and pydefect 0.10.1 for the correction", "known_error": "This sort of defect wasn't checked systematically, but donors' levels deeper than 0.1 eV were 0.3 eV from measured ones on average, and anion vacancies' 0.5 eV."}, "notes": ["The remaining notes are on the crystal's structure and ground state.", "Without spin–orbit coupling, the gap in r²SCAN+rVV10 of a compound of Pb, Bi or Po can be far wider than the real one, as it is in PbTe and Bi₂Te₃.", "With spin–orbit coupling a gap in r²SCAN+rVV10 is usually too narrow, so it needn't be nearer the real one than the gap without."], "caution": "Some of these results are doubtful; see the notes after them.", "structure": {"cell": {"a": 11.058, "b": 10.6, "c": 19.535}, "sites": [["Bi", "8e", 0, 0.25, 0.1059], ["Bi", "8e", 0, 0.25, 0.3624], ["P", "8c", 0.0366, 0, 0.25], ["P", "8d", 0.25, 0.2814, 0], ["S", "16f", 0.0707, 0.0046, 0.6646], ["S", "16f", 0.0958, 0.1108, 0.4964], ["S", "16f", 0.1409, 0.1584, 0.2578], ["S", "16f", 0.2404, 0.1738, 0.0864]], "relaxed_in": "r²SCAN+rVV10", "starting_structure": "a measured one from the Crystallography Open Database"}, "values": {"host_band_gap_eV": 2.29, "stable_charges": [3, 1, -3], "transition_levels": [{"charges": "+3/+1", "above_valence_band_eV": 0.55, "below_conduction_band_eV": 1.74}, {"charges": "+1/-3", "above_valence_band_eV": 1.2, "below_conduction_band_eV": 1.08}]}, "ground_state": {"method": "r²SCAN+rVV10", "program": "our DFT code", "energy_above_hull_meV_per_atom": 0, "magnetic_order": "none"}, "notes_on_the_results": {"notes": ["Charges from +3 to −3 were calculated, in a supercell of 48 atoms whose images lie 10.6 Å apart. There, at one mean-value k-point, away from Γ, VASP relaxed 62 defect structures with PBEsol, and then, with r²SCAN+rVV10, the best at each charge that the defect held. A relaxation stops, often at its first step in the second functional, once it is predicted to gain under 4 meV more in the first or 8 meV in the second, and that gain is counted. One that runs out of steps may have up to 50 meV left. The size correction (after Kumagai and Oba) uses a static permittivity taken as 25 to 96 by axis. In our DFT code's perturbation theory with r²SCAN a polar vibration is too near zero in frequency to fix the permittivity, and that vibration is taken as real and very soft. Of two sites it is on the one that is lowest at a charge of −3, by 0.08 eV in PBEsol. Its other charges were started only there, and on another site its levels may differ.", "VASP then ran HSE06 on eight of the defect's structures and on the perfect cell, with the atoms held. Those are the states that were stable in r²SCAN or might become so, and the hybrid hasn't tested any other charge. The valence-band top is the perfect cell's highest level, moved by r²SCAN's step from its k-point to the true top, and the gap of 2.3 eV is HSE06's by our DFT code. These values leave out spin–orbit coupling, which narrows the ground state's gap by 0.38 eV.", "As the Fermi level rises through the gap, the defect's charge goes from +3 to +1, then −3. (+3/+1) lies 0.55 eV above the valence-band top and 1.74 eV below the conduction-band bottom. It takes more than one electron at once (negative U), and there the charge +2 lies 0.20 eV higher. (+1/−3) lies 1.20 eV above the valence-band top and 1.08 eV below the conduction-band bottom. It takes more than one electron at once (negative U), and there the charge 0 lies 0.35 eV higher, −1 lies 0.15 eV higher and −2 lies 0.57 eV higher.", "Counting from the valence-band top, the study from r²SCAN+rVV10's energies, in the same gap, has (+3/+1) at 0.50 eV; (+1/−3) at 1.12 eV.", "At a charge of −3, its 8 nearest S (at first 2.75 to 3.19 Å away) move by up to 0.2 Å outwards and 0.1 Å inwards. At a charge of +1, one S atom nearby moves 3.7 Å, into the empty site, and then has 2 S at 2.03 Å. At a charge of +3, one S atom nearby moves 4.0 Å, into the empty site, and then has 3 S at 2.11 Å.", "At a charge of +2, +1 and −1 at least one starting structure didn't settle, or rearranged the whole cell, and is left out. At a charge of −1 or above, the vacancy's holes can bond the anions around it in many ways. So further starting structures brought those anions together, or moved one towards the empty site. The most promising new structures, if any, were also relaxed in r²SCAN+rVV10, and count where it finds them clearly lower. A still lower one isn't ruled out.", "At a charge of +3 it has in effect become S on Bi's site beside a vacancy of S. No barrier to that change was calculated, so a plain vacancy may persist, with other levels. Only the nearest neighbours are listed, so longer bonds may be left out.", "The remaining notes are on the crystal's structure and ground state.", "An estimate puts this formula's other structure higher. It rests on a stored DFT result in our DFT code's r²SCAN+D4, shifted by a fit to the scale of our DFT code's r²SCAN+rVV10. Only the shift depends on a structure that a learned potential relaxed.", "The ground state's band edges weren't searched for again with spin–orbit coupling, so its gap with that may be too wide."]}, "run_times": {"this_property": ["Our DFT code, r²SCAN single point (48 atoms, 12 k-points): 49 s on 4 vCPUs (AMD EPYC).", "Our DFT code, r²SCAN single point (48 atoms, 32 k-points): 18 s on 16 vCPUs (AMD EPYC).", "Our DFT code, r²SCAN single point with band energies, 4 runs (48 atoms): from 14 s (12 k-points, bands at 4 k-points) to 41 s (12 k-points, bands at 37 k-points) on 16 vCPUs (AMD EPYC), summing to 89 s.", "Our DFT code, HSE06 single point with band energies (48 atoms, 9 k-points, bands at 2 k-points): 4.8 min on 32 vCPUs (AMD EPYC).", "Our DFT code, r²SCAN DFPT Γ-point phonons, permittivity and Born charges with their ground state (48 atoms, 16 k-points, further k-points of its own for the field's response): 6.0 min on 16 vCPUs (AMD EPYC).", "Our DFT code, r²SCAN DFPT Γ-point phonons with their ground state (48 atoms, 72 k-points): 21 min on 16 vCPUs (AMD EPYC).", "pydefect, finite-size charge corrections, 84 runs: 2 to 6 s each on 4 vCPUs, summing to 3.7 min.", "Its runs, timed or not, include those on the perfect crystal, and the semilocal search for the defect's structures."]}}